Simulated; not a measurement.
{"formula": "EuGeBr4", "space_group": "C2", "property": "magnetic ground state among collinear orders", "method": {"name": "r²SCAN+rVV10", "program": "dft", "known_error": "On compounds whose moments are Eu's in our tests, it told rightly whether a magnet has a net moment or is an antiferromagnet in 40 of 65, gave a net moment to 25 of the 51 antiferromagnets, and gave moments to all 6 that have no magnetic order. Its competing phases and elements may have used any of our builds. Put on one zero, their energies agreed within 0.13 meV per atom in nine of ten, but about one magnetic run in fifty ended in another state."}, "notes": ["The moments are spins alone, and a site's is that within a sphere whose radius is about 0.4 of its atom's shortest bond.", "r²SCAN can make the volume of a compound of divalent Eu 5% too small.", "Going by its formulas, the lowest mixture of competing phases holds more trivalent Eu than the crystal does. r²SCAN binds that ion too weakly, and so puts the crystal too low against that mixture, by up to about 50 meV per atom.", "r²SCAN puts europium's filled 4f states too high, so the real gap may be much wider than r²SCAN's."], "caution": "Some of these results are doubtful; see the notes after them.", "values": {"magnetic_order": "ferromagnetic", "kind_of_order_is_decided_in_this_method": false, "net_moment_μB_per_formula_unit": 7.0, "magnetisation_T": 0.41, "site_moments_μB": {"Eu": 6.88}, "list_of_orders": [{"order": "parallel spins", "energy_meV_per_magnetic_atom": 0}, {"order": "spins opposed in none of the Eu–Eu pairs at 4.37 Å, none at 7.29 Å and all at 7.46 Å", "energy_meV_per_magnetic_atom": 0.0}, {"order": "spins opposed in none of the Eu–Eu pairs at 4.37 Å, all at 7.29 Å and none at 7.46 Å", "energy_meV_per_magnetic_atom": 0.1}, {"order": "spins opposed in none of the Eu–Eu pairs at 4.37 Å, all at 7.29 Å and all at 7.46 Å", "energy_meV_per_magnetic_atom": 0.1}, {"order": "spins opposed in all of the Eu–Eu pairs at 4.37 Å, none at 7.29 Å and half at 7.46 Å", "energy_meV_per_magnetic_atom": 2.8}]}, "structure": {"cell": {"a": 14.256, "b": 4.373, "c": 7.292, "beta": 119.72}, "sites": [["Eu", "2a", 0, 0, 0], ["Ge", "2b", 0, 0.5412, 0.5], ["Br", "4c", 0.1276, 0.5023, 0.9445], ["Br", "4c", 0.1288, 0.9344, 0.4758]], "relaxed_in": "r²SCAN+rVV10", "starting_structure": "a calculated one from the Alexandria database"}, "ground_state": {"method": "r²SCAN+rVV10", "program": "dft", "energy_above_hull_meV_per_atom": 48}, "notes_on_the_results": {"notes": ["By their coarse meshes of k-points, the list's energies can be several meV off.", "The magnetic order is undecided, since the lowest states are too close to rank with confidence. One of them has opposed spins and no net moment, and the values are for another.", "This is the lowest state found from ten collinear starts. The list's distances and energies, per Eu, are from rougher runs with fewer k-points, on the structure relaxed from parallel spins. With the full k-points, and relaxed only where that promised a gain, the best other state lies within 0.1 meV per Eu of it. In the rougher runs, an opposed order at +2.8 meV per Eu has a gap in r²SCAN+rVV10 that is 0.06 eV wider than parallel spins'. The list leaves out further states, from +2.8 up."]}}